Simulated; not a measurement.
{"formula": "MgCoF6", "space_group": "R-3", "property": "electronic permittivity and Born charges", "method": {"name": "HSE06 perturbation theory, with the ions held, on the structure from r²SCAN+U (U = 2.3 eV on Co), in its magnetic order and averaged over that order's domains", "program": "dft", "known_error": "In our tests of HSE06 on 15 magnetic insulators, beside four in which it gave no value or didn't finish, the electronic permittivity was typically 6% from the measured one, and no crystal's mean error was much over 10%, except in two compounds of Eu, whose values were 20 and 51% too high."}, "notes": ["The indices and the reflectance, at normal incidence, hold well below the gap and above the vibrations, and the polarisability is by Clausius and Mossotti's relation. A single permittivity is a mean over directions, and the single index and the reflectance follow from the mean electronic permittivity. The principal indices are listed lowest first, and the birefringence is their spread.", "Tensors have x along a and y in the plane of a and b, and a Born tensor is that of the atom at its site's listed position, with a row for each direction of the field.", "The structure's stability wasn't tested in HSE06.", "The remaining notes are on the crystal's structure and ground state.", "In our tests on five chlorides and bromides, the gap in r²SCAN with a U was up to 1.5 eV too narrow. We have tested no fluoride, whose gap may be several eV too narrow.", "r²SCAN+U can choose the wrong magnetic order, or give one to a crystal that really has none."], "caution": "The crystal's structure or ground state is in some doubt; see the notes after the results.", "values": {"electronic_permittivity": 2.62, "refractive_index": 1.62, "principal_refractive_indices": [1.614, 1.614, 1.627], "birefringence": 0.012, "reflectance_below_the_gap": 0.056, "electronic_polarisability_Å3_per_formula_unit": 7.49, "electronic_permittivity_tensor": [[2.61, 0, 0], [0, 2.61, 0], [0, 0, 2.65]], "born_charges_e": [{"site": "Mg", "mean": 2.58, "tensor": [[2.48, -0.58, 0], [0.58, 2.48, 0], [0, 0, 2.77]]}, {"site": "Co", "mean": 3.2, "tensor": [[3.18, 0.09, 0], [-0.09, 3.18, 0], [0, 0, 3.23]]}, {"site": "F", "mean": -0.96, "tensor": [[-0.95, -0.36, 0.47], [-0.53, -0.93, 0.49], [0.53, 0.43, -1.0]]}]}, "structure": {"cell": {"a": 4.889, "c": 12.969}, "sites": [["Mg", "3a", 0, 0, 0], ["Co", "3b", 0, 0, 0.5], ["F", "18f", 0.0223, 0.382, 0.2456]], "relaxed_in": "r²SCAN+U (U = 2.3 eV on Co)", "starting_structure": "a calculated one from the Materials Project"}, "ground_state": {"method": "r²SCAN+U", "program": "dft", "energy_above_hull_meV_per_atom": 0, "magnetic_order": "antiferromagnetic", "kind_of_order_is_decided_in_this_method": false}, "notes_on_the_results": {"notes": ["The remaining notes are on the crystal's structure and ground state.", "The magnetic order is undecided, since the lowest states are too close to rank with confidence.", "The gap depends on the order: in r²SCAN+U and on the same k-points, another state, with a net moment of 1.0 μB per formula unit, has a gap that is 0.16 eV narrower."]}, "run_times": {"this_property": ["HSE06 single point (16 atoms, 24 k-points, spin-polarised): 3.4 min on 16 vCPUs (Intel Xeon).", "HSE06 DFPT permittivity and Born charges with their ground state (16 atoms, 24 k-points, further k-points of its own for the field's response, spin-polarised): 3.3 min on 16 vCPUs (AMD EPYC).", "Together these used 1.8 vCPU-hours."]}}